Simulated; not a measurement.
{"material": "amorphous Hf₅₄Zr₄₆ oxide", "family": "amorphous high-κ oxides", "design": {"base": "Hf", "second": "Zr", "second_percent": 46, "third": null, "third_percent": 0, "fourth": null, "fourth_percent": 0, "nitrogen": 0}, "nominal_atomic_percent": {"Hf": 18.0, "O": 66.67, "Zr": 15.33}, "method": "One cell of this glass, which learned potentials quenched from the melt and DFT then relaxed. One cell's values scatter about the glass's. Springs kept the hot anions from pairing. So fast a quench leaves more disorder than a real glass has, and the composition may really crystallise or unmix. VASP then calculated the cells in r²SCAN+rVV10 at one k-point, without spin. A cell counts as relaxed if no force is over 0.15 eV/Å. A learned potential proposes how the ions follow a strain or a field, and directions in which it slides are pinned. That can leave one cell's modulus a fifth too high. The moduli are Voigt's averages, an upper bound. Neighbours are counted within 1.32 times the cation's usual distance to its three nearest anions, and their means are over the cations. The mean bond length averages each kind of bond's median. The formation energy is from the elements' crystals and molecules, whose runs had their own cutoff and k-meshes, with no correction. The electrons' responses are plain r²SCAN's. The spectrum is of independent electrons on a finer mesh, with the empty bands raised by HSE06's shift. Tauc's line is fitted where α is 30,000 to 200,000 per cm, and no gap is given where it ends well below the cells' lowest transitions. The index is at 633 nm, from ε∞ in a finite field, with that spectrum's dispersion.", "check_against_measurements": {"summary": "Against measurements on dense films and bulk glasses of oxides and oxynitrides, this method's mean error, and its root-mean-square error in a change, were: density 1% low and 5% (45 cases); Young's modulus 18% low and 21% (29 cases); index 1% high and 3% (34 cases); dielectric constant κ 3% low and 37% (76 cases); Tauc gap 13% low and 23% (31 cases, and 1 with no value). Over amorphous materials of all sorts, they were 1% high and 2% for 50 bond lengths, and 1% high and 13% for 53 coordination numbers. No formation energy or thermal conductivity was compared.", "properties": {"density": {"bar": "met", "least_change_taken_as_resolved": "12%"}, "Young's modulus": {"bar": "missed, with an error in a change of 21% (23% among films), against a bar of 11% and 64% for predicting no change", "least_change_taken_as_resolved": "26%"}, "refractive index": {"bar": "missed, with an error in a change of 4.1% among films, against a bar of 3.5% and 19% for predicting no change", "least_change_taken_as_resolved": "7%"}, "dielectric constant κ": {"bar": "missed, with an error in a change of 37% (45% among films), against a bar of 15% and 90% for predicting no change", "least_change_taken_as_resolved": "57%"}, "Tauc gap": {"bar": "missed, with an error in a change of 23%, against a bar of 9% and 39% for predicting no change", "least_change_taken_as_resolved": "26%"}, "mean bond length": {"bar": "missed, with an error in a change of 2.7% among films, against a bar of 2% and 22% for predicting no change", "least_change_taken_as_resolved": "4%"}, "mean coordination number": {"bar": "missed, with an error in a change of 13% (15% among films), against a bar of 10% and 69% for predicting no change", "least_change_taken_as_resolved": "17%"}}}, "known_limit": "In the comparison with measurements, five of nine films with much La or Zr had a calculated κ of 1.6 to 1.8 times the measured one, though two of LaLuO₃ had a third too little. So a rise in κ that comes from adding either may not be real.", "atoms_in_the_cell": {"Hf": 18, "O": 66, "Zr": 15}, "density_g_per_cm3": 7.691, "youngs_modulus_gpa": 166.844, "mean_coordination": 6.455, "mean_bond_length_angstrom": 2.116, "formation_energy_ev_per_atom": -3.72, "static_dielectric_constant": 20.843, "refractive_index": 2.139, "tauc_gap_ev": 5.389, "bulk_modulus_gpa": 147.703, "shear_modulus_gpa": 63.597, "electronic_dielectric_constant": 4.433, "hse06_gap_between_levels_at_gamma_ev": 5.358, "failures": [], "structure_from_the_learned_potential": {"cubic_cell_side_angstrom": 10.69, "positions_angstrom": {"Hf": [[4.914, 9.981, 1.93], [9.966, 8.575, 10.57], [7.891, 1.154, 1.083], [5.619, 1.278, 6.409], [5.968, 5.085, 5.651], [4.47, 5.346, 8.847], [2.174, 10.389, 7.375], [10.032, 1.2, 6.779], [8.49, 4.791, 2.524], [8.24, 2.889, 4.991], [10.059, 8.641, 6.758], [2.885, 5.724, 3.903], [7.839, 10.255, 4.605], [6.146, 3.868, 0.419], [10.481, 5.353, 10.004], [2.119, 6.755, 7.142], [0.422, 1.549, 10.065], [7.8, 3.159, 8.389]], "O": [[9.605, 9.187, 8.679], [2.017, 4.114, 2.601], [5.52, 6.69, 9.953], [5.99, 0.732, 8.32], [7.365, 3.06, 1.8], [9.252, 1.527, 8.756], [5.737, 6.164, 7.34], [8.57, 10.215, 6.749], [1.706, 4.576, 5.232], [10.091, 3.211, 6.068], [1.426, 6.817, 2.876], [3.003, 5.408, 10.652], [3.277, 9.977, 5.796], [1.337, 8.539, 7.674], [1.036, 9.691, 3.531], [5.379, 3.363, 6.745], [0.33, 7.072, 5.732], [3.729, 1.0, 2.552], [8.239, 6.831, 2.949], [0.766, 7.134, 10.574], [9.249, 4.445, 8.638], [9.285, 1.06, 4.878], [3.105, 4.826, 7.452], [0.454, 10.299, 0.21], [6.907, 4.158, 4.039], [6.155, 0.865, 2.131], [5.917, 8.425, 1.047], [3.722, 9.272, 3.437], [3.384, 8.707, 0.691], [5.129, 10.591, 10.638], [5.765, 6.829, 4.564], [0.867, 3.584, 10.311], [4.216, 1.729, 4.914], [3.481, 10.004, 8.838], [4.409, 3.365, 9.843], [4.61, 3.51, 1.703], [1.703, 1.941, 5.338], [0.442, 10.316, 6.195], [3.493, 7.212, 8.574], [6.647, 8.665, 8.721], [6.62, 4.659, 9.209], [8.259, 10.161, 10.629], [6.06, 9.998, 5.854], [3.229, 7.068, 5.421], [9.782, 5.384, 4.285], [6.727, 1.52, 4.564], [8.566, 0.025, 2.688], [4.08, 6.457, 2.414], [7.698, 1.919, 6.805], [0.999, 1.218, 8.129], [9.827, 5.023, 1.153], [2.49, 1.628, 10.573], [9.812, 1.67, 0.935], [9.433, 3.112, 3.347], [8.882, 6.862, 10.014], [10.004, 8.557, 1.896], [1.086, 1.505, 2.891], [7.095, 2.274, 10.121], [4.263, 4.333, 4.627], [6.799, 5.48, 1.388], [8.708, 6.965, 7.136], [6.267, 9.136, 3.478], [7.847, 4.486, 6.421], [0.578, 5.738, 7.985], [9.168, 8.724, 4.78], [3.622, 1.538, 7.436]], "Zr": [[7.324, 6.713, 8.708], [3.185, 3.236, 6.13], [4.215, 1.203, 9.436], [10.173, 7.391, 3.623], [10.552, 10.639, 2.228], [4.756, 8.643, 5.003], [2.465, 0.311, 4.038], [9.873, 5.355, 6.484], [7.78, 10.378, 8.684], [0.661, 3.201, 3.974], [6.255, 7.108, 2.498], [2.469, 7.048, 1.11], [5.248, 2.32, 3.233], [4.754, 8.593, 9.797], [2.713, 3.532, 0.716]]}}, "structure_relaxed_by_dft": {"cubic_cell_side_angstrom": 10.677, "positions_angstrom": {"Hf": [[4.892, 9.973, 1.939], [9.952, 8.566, 10.549], [7.867, 1.155, 1.087], [5.597, 1.259, 6.403], [5.954, 5.074, 5.643], [4.455, 5.338, 8.859], [2.178, 10.37, 7.378], [10.048, 1.204, 6.753], [8.486, 4.79, 2.52], [8.214, 2.872, 4.979], [10.06, 8.634, 6.738], [2.872, 5.715, 3.897], [7.834, 10.24, 4.601], [6.14, 3.864, 0.425], [10.468, 5.358, 9.97], [2.127, 6.747, 7.135], [0.408, 1.552, 10.05], [7.776, 3.148, 8.364]], "O": [[9.608, 9.192, 8.657], [2.014, 4.099, 2.608], [5.534, 6.676, 9.946], [5.988, 0.753, 8.318], [7.365, 3.06, 1.801], [9.254, 1.559, 8.735], [5.727, 6.155, 7.327], [8.589, 10.217, 6.728], [1.689, 4.575, 5.233], [10.07, 3.207, 6.053], [1.422, 6.799, 2.864], [2.999, 5.405, 10.636], [3.308, 9.978, 5.809], [1.337, 8.525, 7.673], [1.027, 9.648, 3.524], [5.384, 3.348, 6.727], [0.352, 7.067, 5.717], [3.71, 0.989, 2.562], [8.239, 6.83, 2.943], [0.766, 7.133, 10.548], [9.197, 4.479, 8.626], [9.295, 1.054, 4.854], [3.112, 4.824, 7.443], [0.456, 10.292, 0.209], [6.879, 4.138, 4.025], [6.13, 0.88, 2.123], [5.901, 8.415, 1.05], [3.703, 9.247, 3.447], [3.383, 8.713, 0.697], [5.135, 10.583, 10.636], [5.776, 6.818, 4.558], [0.852, 3.583, 10.287], [4.195, 1.732, 4.914], [3.497, 9.99, 8.829], [4.396, 3.364, 9.842], [4.601, 3.503, 1.704], [1.678, 1.927, 5.366], [0.472, 10.301, 6.166], [3.498, 7.209, 8.573], [6.646, 8.65, 8.703], [6.593, 4.646, 9.193], [8.254, 10.157, 10.6], [6.075, 9.978, 5.873], [3.24, 7.053, 5.421], [9.765, 5.383, 4.277], [6.715, 1.499, 4.554], [8.534, 0.021, 2.681], [4.066, 6.451, 2.412], [7.685, 1.901, 6.788], [1.003, 1.199, 8.128], [9.816, 5.024, 1.14], [2.479, 1.629, 10.568], [9.797, 1.658, 0.942], [9.413, 3.114, 3.348], [8.875, 6.867, 9.993], [9.976, 8.556, 1.883], [1.083, 1.49, 2.903], [7.083, 2.277, 10.111], [4.246, 4.33, 4.627], [6.798, 5.476, 1.385], [8.714, 6.964, 7.119], [6.247, 9.141, 3.481], [7.83, 4.472, 6.403], [0.585, 5.724, 7.97], [9.162, 8.721, 4.773], [3.614, 1.541, 7.44]], "Zr": [[7.315, 6.676, 8.685], [3.168, 3.225, 6.136], [4.218, 1.204, 9.437], [10.179, 7.396, 3.612], [10.527, 10.626, 2.223], [4.761, 8.627, 5.008], [2.452, 0.283, 4.046], [9.867, 5.348, 6.461], [7.778, 10.357, 8.653], [0.651, 3.183, 3.983], [6.257, 7.096, 2.494], [2.466, 7.052, 1.104], [5.239, 2.329, 3.241], [4.765, 8.585, 9.786], [2.699, 3.522, 0.717]]}}, "run_times": ["melt and quench on the learned potential PET-MAD-S 1.6, 6 runs (99 to 102 atoms): 3,356 to 9,513 s each on 4 vCPUs (AMD EPYC, Intel Xeon).", "r²SCAN+rVV10 relaxation in VASP, 6 runs (99 to 102 atoms): 248 to 521 s each on 16 vCPUs (AMD EPYC, Intel Xeon).", "r²SCAN response to a field in VASP, 4 runs (99 to 102 atoms): 916 to 1,454 s each on 16 vCPUs (Intel Xeon).", "r²SCAN+rVV10 force constants in VASP, 4 runs (99 to 102 atoms): 518 to 755 s each on 16 vCPUs (AMD EPYC, Intel Xeon).", "r²SCAN+rVV10 elastic constants in VASP, 6 runs (99 to 102 atoms): 840 to 8,031 s each on 16 vCPUs (AMD EPYC, Intel Xeon).", "HSE06 levels in VASP, 4 runs (99 to 102 atoms): 173 to 341 s each on 16 vCPUs (AMD EPYC, Intel Xeon).", "r²SCAN optical spectrum in VASP, 4 runs (99 to 102 atoms): 589 to 1,135 s each on 16 vCPUs (AMD EPYC, Intel Xeon)."]}